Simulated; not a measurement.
{"formula": "NiAsF", "space_group": "P2_1", "property": "refractive index and optical absorption", "method": {"name": "r²SCAN by independent particles, moved to HSE06's gap, without excitons, local fields, phonons or spin–orbit coupling", "program": "dft", "known_error": "We have no test on magnets, and in our tests on 54 other crystals with direct gaps over 1.2 eV, it missed the refractive index measured below the gap by 3% on average."}, "notes": ["HSE06 can hold up moments and open a false gap in a compound that is really a metal, as many with one d electron or a mixed valence are.", "The onsets share the error of HSE06's gap. In our tests on 44 magnetic insulators of 3d metals, HSE06 missed the measured gap, mostly an edge of absorption, by 0.7 eV on average, and was usually too wide.", "The remaining notes are on the crystal's structure and ground state.", "r²SCAN can choose the wrong magnetic order, or give one to a crystal that really has none."], "caution": "Some of these results are doubtful; see the notes after them.", "structure": {"cell": {"a": 3.45, "b": 4.258, "c": 5.875, "beta": 93.43}, "sites": [["Ni", "2a", 0.2276, 0, 0.2961], ["As", "2a", 0.298, 0.699, 0.9623], ["F", "2a", 0.2489, 0.3188, 0.5391]], "relaxed_in": "r²SCAN", "starting_structure": "a calculated one from the Open Quantum Materials Database"}, "values": {"refractive_index_at_long_wavelengths": 4.24, "electronic_permittivity": 18.0, "refractive_index_at_589_nm": 4.66, "refractive_index_at_589_nm_by_polarisation": {"at 45° from a": 3.36, "along b": 5.95, "at 42° from c": 4.45}, "birefringence_at_long_wavelengths": 1.808, "birefringence_at_589_nm": 2.591, "abbe_number": null, "onset_of_direct_absorption_at_1_per_μm_eV": 1.09, "onset_above_band_gap_eV": 0.4, "onset_of_direct_absorption_at_10_per_μm_eV": 1.26, "direct_absorption_at_589_nm_per_μm": 68, "efficiency_of_an_ideal_solar_cell_0.5_μm_thick_by_direct_absorption_percent": 16.5}, "ground_state": {"method": "r²SCAN", "program": "dft", "energy_above_hull_meV_per_atom": 349, "magnetic_order": "antiferromagnetic"}, "notes_on_the_results": {"notes": ["Every transition is moved up by 0.58 eV, which makes the least direct gap 1.06 eV, as in HSE06. The band gap in HSE06 is 0.69 eV, and without phonons nothing is absorbed between the two.", "The transition across r²SCAN's least direct gap is forbidden or nearly so: its Kane energy 2|p|²/m is under 0.01 eV. The first transition at that point whose mean Kane energy is 1 eV or more lies 1.99 eV higher.", "Some polarisation reaches 1 per μm at 1.07 eV, and at 1.41 eV all of them do, a spread of 0.34 eV. The first polarisation lies along b and the last perpendicular to the ab plane, 90° apart.", "Up to 8 eV, the mean ε₂, smoothed by 0.1 eV, has a peak of 29 at 2.4 eV.", "Light of 589 nm lies above the direct gap, so the index there is the real part of a complex one, which we haven't tested and which can change fast with the wavelength. The mean index doesn't rise from 656 nm to 486, where it is 5.04 and 3.61, so it has no Abbe number.", "Sunlight (AM1.5G) offers 60.9 mA/cm² above the band gap of 0.69 eV, of which a film 500 nm thick on a mirror, with no reflection at its front, absorbs 44.4 by direct transitions. With only the radiative loss of a perfect absorber with that gap, a film's efficiency would be 16.5%. With so indirect a gap a real film also absorbs with a phonon's help, as silicon does, and could be far more efficient. That is as uncertain as the absorption near the edge.", "The shift exceeds the gap that it corrects, so the strength of the absorption near the edge is uncertain. Where that absorption is strong, the index is uncertain too, even at long wavelengths. In a magnet one shift for all transitions is crude, and those within an ion's own shell, which colour many such crystals, are missing.", "The remaining notes are on the crystal's structure and ground state.", "The crystal's relaxation began in space group Pmn2_1 with 6 atoms in the primitive cell, and didn't keep that symmetry.", "Against the structure on which the magnetic orders were first compared, the lowest one's relaxation strains the crystal by up to 5.2% and shifts atoms by up to 0.16 Å.", "Without a U, the gap in r²SCAN of a compound with moments on an open d shell can be several times too narrow."]}, "run_times": {"this_property": ["HSE06 single point with band energies, 2 runs (12 atoms, 48 k-points, bands at 9 k-points, spin-polarised): 29 to 35 s each on 16 vCPUs (AMD EPYC).", "PBEsol+U single point, 2 runs (12 atoms, 20 k-points, spin-polarised): 15 to 22 s each on 4 vCPUs (Intel Xeon).", "PBEsol+U search for the lowest filling of the orbitals (12 atoms, 20 k-points, spin-polarised, light settings): 34 s on 4 vCPUs (Intel Xeon).", "r²SCAN single point with independent-particle optics (12 atoms, 252 k-points, 126-point k-mesh for the optics, 138 bands, k·p interpolation between the k-points, spin-polarised): 60 s on 16 vCPUs (AMD EPYC).", "r²SCAN single point with independent-particle optics (12 atoms, 252 k-points, 1 k-point for the optics, 35 empty bands, spin-polarised): 45 s on 16 vCPUs (AMD EPYC).", "Together these used 50 vCPU-minutes."]}}